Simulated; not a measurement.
{"formula": "Ba2AcMoO6", "space_group": "P2_1/c", "property": "magnetic ground state among collinear orders", "method": {"name": "r²SCAN+U (U = 2.7 eV on Mo)", "program": "dft", "known_error": "On oxides and halides with a U in our tests, it told rightly whether a magnet has a net moment or is an antiferromagnet in 158 of 184, missed measured ordered moments by 0.3 μB on average, and gave an order to 10 of 11 that really have none."}, "notes": ["The moments are spins alone, and a site's is that within a sphere whose radius is about 0.4 of its atom's shortest bond. That holds only a third to three quarters of a 4d or 5d ion's spin.", "The values with spin–orbit coupling rest on a further run, with no atom moved and the spins started along c. All the others leave it out.", "The gap in r²SCAN+U may be too narrow, but a U on Mo or W can also open a gap in a crystal that is really a metal.", "A U can give moments to a compound with one d electron that really has none, as it does the metal SrVO₃, and VO₂, whose ions really pair."], "caution": "Some of these results are doubtful; see the notes after them.", "values": {"magnetic_order": "ferromagnetic", "kind_of_order_is_decided_in_this_method": false, "net_moment_μB_per_formula_unit": 1.0, "magnetisation_T": 0.07, "site_moments_μB": {"Mo": 0.54}, "with_spin_orbit": {"sizes_of_spin_moments_μB": {"Mo": 0.54}, "net_spin_moment_μB_per_formula_unit": 1.0}, "without_it_on_the_same_k_points": {"sizes_of_spin_moments_μB": {"Mo": 0.54}, "net_spin_moment_μB_per_formula_unit": 1.0}, "list_of_orders": [{"order": "parallel spins", "energy_meV_per_magnetic_atom": 0}, {"order": "spins opposed in none of the Mo–Mo pairs at 6.13 Å, none at 6.14 Å and all at 6.18 Å", "energy_meV_per_magnetic_atom": 0.7}, {"order": "spins opposed in none of the Mo–Mo pairs at 6.13 Å, all at 6.14 Å and all at 6.18 Å", "energy_meV_per_magnetic_atom": 0.8}, {"order": "spins opposed in all of the Mo–Mo pairs at 6.13 Å, half at 6.14 Å and none at 6.18 Å", "energy_meV_per_magnetic_atom": 1.0}]}, "structure": {"cell": {"a": 6.176, "b": 6.129, "c": 10.652, "beta": 124.67}, "sites": [["Ba", "4e", 0.257, 0.0251, 0.7537], ["Ac", "2a", 0, 0, 0], ["Mo", "2d", 0.5, 0, 0.5], ["O", "4e", 0.2028, 0.0152, 0.2753], ["O", "4e", 0.2883, 0.6857, 0.0354], ["O", "4e", 0.3498, 0.2364, 0.0396]], "relaxed_in": "r²SCAN+U (U = 2.7 eV on Mo)", "starting_structure": "a calculated one from the Alexandria database"}, "ground_state": {"method": "r²SCAN+U", "program": "dft", "energy_above_hull_meV_per_atom": 51}, "notes_on_the_results": {"notes": ["A second start reached a lower form with another magnetic state, so the kind of order isn't decided.", "By their coarse meshes of k-points, the list's energies can be several meV off.", "Started from a learned potential's guess instead, DFT relaxes the crystal into another form, with space group C2/m and 16.58 Å³ per atom, which is 3 meV per atom lower. That form is antiferromagnetic, with moments of up to 0.53 μB within atomic spheres.", "The magnetic order is undecided, since the lowest states are too close to rank with confidence. One of them has opposed spins and no net moment, and the values are for another.", "This is the lowest state found from nine collinear starts. The list's distances and energies, per Mo, are from rougher runs with fewer k-points, on the structure relaxed from parallel spins. With the full k-points, and relaxed only where that promised a gain, the best other state lies 0.8 meV per Mo higher. The gap depends on the order: in r²SCAN+U and on the same k-points, another state, with opposed spins and no net moment, has a gap that is 0.22 eV wider. The list leaves out further states, from +1.3 up.", "The electrons with a U may settle in several states, and this is the lowest that a search found in this cell."]}}